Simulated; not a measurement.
{"formula": "FeAlGe", "space_group": "P4_2/mmc", "property": "magnetic ground state among collinear orders", "method": {"name": "r²SCAN", "program": "dft", "known_error": "On metals of V to Ni other than oxides and halides in our tests, it told rightly whether a magnet has a net moment or is an antiferromagnet in 82 of 96, made strong magnets' net moments 14% too large on average, and gave moments to 13 of 22 that have no magnetic order. Its competing phases and elements may have used any of our builds. Put on one zero, their energies agreed within 0.13 meV per atom in nine of ten, but about one magnetic run in fifty ended in another state."}, "notes": ["The moments are spins alone, and a site's is that within a sphere whose radius is about 0.4 of its atom's shortest bond.", "r²SCAN puts the magnetic metals Cr, Fe and Co too low in energy beside many of their compounds, so one that has been made can seem unstable, most of all where that element is among its competing phases.", "Plain r²SCAN's moments in the antiferromagnetic metals that we tested were about right where the measured ones are large, but 1 to 2 μB too high where those are about 2 μB or less. Plain r²SCAN also gives moments, small or large, to many metals that have no magnetic order."], "caution": "Some of these results are doubtful; see the notes after them.", "values": {"magnetic_order": "antiferromagnetic", "kind_of_order_is_decided_in_this_method": true, "net_moment_μB_per_formula_unit": 0.0, "site_moments_μB": {"Fe": [1.96, -1.96]}, "list_of_orders": [{"order": "the ground state's order (spins opposed in all of the Fe–Fe pairs at 2.71 Å and all at 4.09 Å)", "energy_meV_per_magnetic_atom": -127}, {"order": "spins opposed in half of the Fe–Fe pairs at 2.71 Å and all at 4.09 Å", "energy_meV_per_magnetic_atom": -41}, {"order": "parallel spins", "energy_meV_per_magnetic_atom": 0}, {"order": "spins opposed in half of the Fe–Fe pairs at 2.71 Å and half at 4.09 Å", "energy_meV_per_magnetic_atom": 9.0}]}, "structure": {"cell": {"a": 4.088, "c": 5.42}, "sites": [["Fe", "2e", 0, 0, 0.25], ["Al", "2c", 0, 0.5, 0], ["Ge", "2d", 0, 0.5, 0.5]], "relaxed_in": "r²SCAN", "starting_structure": "a calculated one from the Alexandria database"}, "ground_state": {"method": "r²SCAN", "program": "dft", "energy_above_hull_meV_per_atom": 130}, "notes_on_the_results": {"notes": ["By their coarse meshes of k-points, the list's energies can be several meV off.", "Another structure of this formula, one built by analogy with a form of MnAlGe, in space group P4/nmm, lies 66 meV per atom below the crystal.", "Spins are opposed in all of the Fe–Fe pairs at 2.71 Å. The spins form alternating (112) layers, 2.0 Å apart.", "This is the lowest state found from 23 collinear starts. The list's distances and energies, per Fe, are from rougher runs with fewer k-points, on one structure close to the final one. With the two compared states relaxed and with the full k-points, this state lies 61 meV per Fe below parallel spins. The list leaves out further states, from +36 up."]}}